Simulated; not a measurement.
{"formula": "Ba2N", "space_group": "R-3m", "property": "surface energy and work function", "of": {"face": "(0 0 0 1)", "termination": "Ba, with N at 1.49 Å beneath it as cut"}, "method": {"name": "r²SCAN+rVV10 on a slab", "program": "dft", "known_error": "In our r²SCAN tests, work functions were 0.2 eV too low on average and up to 0.7 (37 faces of 16 crystals), and five elements' mean surface energies within 21% of measurement; compounds' are untested."}, "notes": ["The surface stress is rough: in our test on one face of a metal, it went from 0.8 to 1.9 N/m with the mesh and the thickness.", "Layers, chains or molecules can stay where the learned potential left them, with forces under the limit, so the outer atoms' moves are unsure.", "The cut breaks no bond between nearest neighbours.", "The slab is bare and stoichiometric. A learned potential (PET-OMat) chose its cut and starting positions, from which r²SCAN+rVV10 relaxed it. A reconstruction may have been missed, and no other thickness was tried."], "caution": "Some of these results are doubtful; see the notes after them.", "values": {"surface_energy_J_per_m2": 0.38, "cleavage_energy_meV_per_A2": 48.1, "work_function_eV": 3.18, "tensile_surface_stress_averaged_over_directions_N_per_m": 0.2, "outer_atoms_move_out_from_slab_middle_A": {"Ba": -0.03}}, "structure": {"cell": {"a": 3.98, "c": 22.764}, "sites": [["Ba", "6c", 0, 0, 0.2679], ["N", "3a", 0, 0, 0]], "relaxed_in": "r²SCAN+rVV10", "starting_structure": "a measured one from the Crystallography Open Database", "slab": {"atoms": 6, "thickness_A": 15.2, "surface_cell": {"a": 3.98, "b": 3.98, "gamma": 120.0}}}, "ground_state": {"method": "r²SCAN+rVV10", "program": "dft", "energy_above_hull_meV_per_atom": 0, "magnetic_order": "none"}, "notes_on_the_results": {"notes": ["Those differ slightly, which adds to the error of any difference between the runs, and can by itself fail a check."]}, "run_times": {"this_property": ["The learned potential PET-OMat, first guess at the structure, which DFT may not use (3 atoms): 11 s on 4 vCPUs (AMD EPYC).", "The learned potential PET-OMat, screening and relaxations of candidate slabs, 3 runs (at most 112 atoms): from 24 s (1 face) to 1.8 min (12 faces) on 16 vCPUs (AMD EPYC), summing to 2.7 min.", "r²SCAN+rVV10 relaxation in a fixed cell, 3 runs (cell with vacuum): from 5 s (6 atoms, 100 k-points, 6 steps) to 2.0 min (15 atoms, 50 k-points, 12 steps) on 16 vCPUs, summing to 2.8 min.", "r²SCAN+rVV10 single point (6 atoms, 196 k-points, cell with vacuum): 25 s on 4 vCPUs (Intel Xeon).", "r²SCAN+rVV10 single point (15 atoms, 98 k-points, cell with vacuum): 94 s on 16 vCPUs (Intel Xeon).", "r²SCAN+rVV10 single point, 3 runs (3 atoms): from 35 s (1,764 k-points) to 1.8 min (1,960 k-points) on 4 vCPUs (Intel Xeon), summing to 3.5 min.", "r²SCAN+rVV10 single point (15 atoms, 98 k-points, cell with vacuum): 31 s on 16 vCPUs (Intel Xeon).", "Together these used 2.3 vCPU-hours.", "These runs were for 3 cuts of its faces together."]}}